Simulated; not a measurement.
{"title": "HF replacing H on (*Ge)₂(*SiH)GeH, with a second HF as the proton's relay, on Si₀.₅Ge₀.₅(100)-(2×1), with one H on each dimer atom", "sort": "exchange of an end group", "process": "chemical etching, by neutral molecules or atoms in a vacuum, with no ions, light or solvent", "equation": "(*Ge)₂(*SiH)GeH + HF(g) + HF(g) → (*Ge)₂(*SiH)GeF + HF(g) + H₂(g)", "notation": "A star marks an atom that is bound to the rest of the solid, a dot a dangling bond, and (g) one molecule or atom in the gas.", "surface": "Si₀.₅Ge₀.₅(100)-(2×1), with one H on each dimer atom.", "molecules": ["HF, hydrogen fluoride"], "series": [{"series": "A molecule breaks one of a surface atom's bonds (the etchant: HF; the surface: Si₀.₅Ge₀.₅(100)-(2×1), with one H on each dimer atom; the site: 1; the bond: to H; the atom's end groups: H; the atom's bonds to the solid: 3)", "what_changes": "the proton's relay", "here": "HF"}, {"series": "A molecule breaks one of a surface atom's bonds (the etchant: HF; the proton's relay: HF; the atom's end groups: H; the atom's bonds to the solid: 3; the kind of bond: an end group's)", "what_changes": "the surface and its site", "here": "Si₀.₅Ge₀.₅(100)-(2×1), with one H on each dimer atom; site 1; (*Ge)₂(*SiH)GeH; bond to H"}], "method": {"slab": "The slab was cut from the bulk crystal, with 7 atomic layers and an H-capped back. The lowest 2 layers and their H are held. For this record DFT relaxed all but the 32 held atoms of the slab's 80 (Ge₂₈Si₂₈H₂₄), in a periodic cell of 11.07 by 11.07 Å at 90° (1.22 nm²) that is 27.5 Å high.", "dft": "Plane-wave PAW DFT, with a cutoff of 570 eV (around which the plane waves fade out), a 2×2 mesh of k-points shifted from Γ by 0.5 and 0.5 of a step, Gaussian smearing of 0.01 eV and a dipole correction. Each gas is one molecule in a box, at the same cutoff. Structures were converged on r²SCAN+rVV10's own forces, to 0.03 eV/Å unless a doubt says otherwise, by our optimiser, in which a learned potential only chooses the next point. Each energy is then a single point with a search for lower electronic states, magnetic ones included. The values in HSE06-D3(BJ), rev-vdW-DF2, RPBE and ωB97M-V are such single points on r²SCAN+rVV10's structures, and not those methods' own minima or saddles. RPBE has no dispersion term, so can put a state that dispersion binds, as it does a large adsorbed molecule, far too high.", "search": "Paths were searched with the potential PET-MAD (PET-MAD-S 1.6, learned from r²SCAN without spin), with D3(BJ) added. From 1 choice of reacting atoms it relaxed 179 poses with the bonds half made, tried to climb from 28 of them to saddles, and drove the bonds from 16 other starts, and found 34 paths, repeats included. 5 of the lowest paths were then tried in DFT. The record gives one that runs downhill from the gas if there is one, and otherwise the lowest, preferring those without side reactions. Each saddle has a negative curvature in DFT, and was followed down on both sides. A lower path, or another reaction altogether, may exist. Any barrier between the gas and the path's start wasn't searched for in DFT. Beside those counts, a second search from 40 new starts, with another learned potential, offered DFT two further paths. The path that is given came from it. The lowest product was also sought by a second search, from new starts.", "zero_point_terms": "They are harmonic, from the vibrations of 11 atoms at and around the reacting bonds, with all the others held.", "warnings": "The optimiser's points go through the program's interface for dynamics, which can warn of a trajectory's energy whenever the search jumps to an unrelated structure. A real change of electronic state at a given structure shows against its single point, and is then listed as a doubt."}, "known_errors": ["Where 17 saddles from the same search were set against experiments, mostly for small molecules on silicon and metals, r²SCAN+rVV10's energy from the gas was off by 0.38 eV on average (70% of their mean size), and too low in 16. Against seven measured activation energies of eliminations from silanes, halodisilanes and germanes in the gas, r²SCAN+rVV10 with zero-point terms was off by 0.18 eV on average (8%), and missed our mark on the changes between like reactions (0.28 eV off, or about 100% of their mean size). On those molecules ωB97M-V (7%) and CCSD(T) (5%) met our marks. The highest step of one atom's removal didn't predict the measured activation energies of eight whole etches of Si and SiO₂, and missed our mark. Three of those, all by halogens or their atoms, had a stage for which no path to a stable product was found, and the other five were off by 0.8 eV on average (about 80%).", "In a random 44 steps with a whole barrier, a harder search from another seed moved that by a mean 0.04 eV (3%), and lowered no highest saddle by over 0.05 eV, but in two it found only a barrier 0.3 or 0.5 eV (5 or 48%) higher. Of eight with a partial or stray path, it lowered one by 1.05 eV (75% of those barriers' mean). Of 11 with no barrier, it gave a saddle in one. ", "Energies are electronic ones, extrapolated to no smearing, with no zero-point, thermal or entropy terms and no spin–orbit coupling. They hold for this slab and coverage, and the slab's size wasn't varied for this case."], "doubts": ["The alloy is one random arrangement, with each layer half Ge and every dimer Si–Ge, whereas Ge gathers at a real face."], "reacting_bonds": {"mechanism_searched": "The reacting Ge atom gains F, and the H atom from which it parts gains H. The proton goes by way of a second HF, which takes it and gives up one of its own.", "site_and_mechanism": "by a relay", "bonds_to_form": ["Ge52–F81", "F83–H82", "H76–H84"], "bonds_to_break": ["F81–H82", "F83–H84", "Ge52–H76"]}, "outcome": "Two saddles were found on the path. On its path the second molecule reacts by itself, and relays no proton, and the first only takes its place afterwards.", "values": [{"quantity": "barrier", "definition": "The energy of saddle 1 less that of the path's start. It's the path's largest rise from a minimum to a later saddle.", "eV": {"r²SCAN+rVV10": 1.06, "HSE06-D3(BJ)": 1.21, "rev-vdW-DF2": 0.88, "RPBE": 1.12, "ωB97M-V": 1.28}, "agreement": "The slab's 4 methods with dispersion span 0.40 eV, or 38% of r²SCAN+rVV10's value.", "zero_point_term_to_add_eV": {"r²SCAN+rVV10": -0.11}}, {"quantity": "saddle's energy from the gas", "definition": "The energy of saddle 1 less that of the reactants apart. It's negative where the saddle lies below the gas's level.", "eV": {"r²SCAN+rVV10": 0.45, "HSE06-D3(BJ)": 0.72, "rev-vdW-DF2": 0.37, "RPBE": 1.07, "ωB97M-V": 0.77}, "agreement": "The slab's 4 methods with dispersion agree on the sign, and span 0.40 eV, or 89% of r²SCAN+rVV10's value. RPBE, without dispersion, has the same sign as r²SCAN+rVV10.", "zero_point_term_to_add_eV": {"r²SCAN+rVV10": 0.02}}, {"quantity": "reverse barrier", "definition": "The energy of saddle 1 less that of intermediate 2. It's the largest such rise on the way back from the path's end.", "eV": {"r²SCAN+rVV10": 1.43, "HSE06-D3(BJ)": 1.49, "rev-vdW-DF2": 1.32, "RPBE": 1.53, "ωB97M-V": 1.66}, "agreement": "The slab's 4 methods with dispersion span 0.34 eV, or 24% of r²SCAN+rVV10's value.", "zero_point_term_to_add_eV": {"r²SCAN+rVV10": 0.02}}, {"quantity": "adsorption energy", "definition": "The energy of the path's start less that of the reactants apart. It's negative where the gas binds, before it reacts. Only places near the reacting sites were searched.", "eV": {"r²SCAN+rVV10": -0.6, "HSE06-D3(BJ)": -0.5, "rev-vdW-DF2": -0.51, "RPBE": -0.05, "ωB97M-V": -0.52}, "agreement": "The slab's 4 methods with dispersion agree on the sign, and span 0.10 eV, or 17% of r²SCAN+rVV10's value. RPBE, without dispersion, has the same sign as r²SCAN+rVV10.", "zero_point_term_to_add_eV": {"r²SCAN+rVV10": 0.12}}, {"quantity": "reaction energy", "definition": "The energy of the products apart less that of the reactants apart. It's negative where the step releases energy. The surface after was relaxed from this path's end, and may not be in its lowest form.", "eV": {"r²SCAN+rVV10": -0.38, "HSE06-D3(BJ)": -0.21, "rev-vdW-DF2": -0.4, "RPBE": -0.32, "ωB97M-V": -0.27}, "agreement": "The slab's 4 methods with dispersion agree on the sign, and span 0.19 eV, or 50% of r²SCAN+rVV10's value. RPBE, without dispersion, has the same sign as r²SCAN+rVV10.", "zero_point_term_to_add_eV": {"r²SCAN+rVV10": -0.12}}, {"quantity": "reaction energy before anything leaves", "definition": "The energy of the path's end less that of the reactants apart.", "eV": {"r²SCAN+rVV10": -0.91, "HSE06-D3(BJ)": -0.71, "rev-vdW-DF2": -0.88, "RPBE": -0.42, "ωB97M-V": -0.81}, "agreement": "The slab's 4 methods with dispersion agree on the sign, and span 0.20 eV, or 22% of r²SCAN+rVV10's value. RPBE, without dispersion, has the same sign as r²SCAN+rVV10.", "zero_point_term_to_add_eV": {"r²SCAN+rVV10": 0.0}}, {"quantity": "desorption energy of what leaves", "definition": "The energy of the products apart less that of the path's end. It includes the surface's relaxation afterwards, and no barrier to it was searched for.", "eV": {"r²SCAN+rVV10": 0.53, "HSE06-D3(BJ)": 0.49, "rev-vdW-DF2": 0.48, "RPBE": 0.1, "ωB97M-V": 0.54}, "agreement": "The slab's 4 methods with dispersion agree on the sign, and span 0.06 eV, or 11% of r²SCAN+rVV10's value. RPBE, without dispersion, has the same sign as r²SCAN+rVV10.", "zero_point_term_to_add_eV": {"r²SCAN+rVV10": -0.12}}], "rate_constants": {"about": "log₁₀ of rates in s⁻¹ over one saddle at one site, by harmonic transition-state theory. Each takes its method's energies, and r²SCAN+rVV10's quantum vibrations of the atoms that the zero-point terms cover, with those under 50 cm⁻¹ raised to that. The spread is that of the methods with dispersion. It isn't the whole error, since tunnelling, other paths, anharmonic motion and the other atoms' entropy are left out. None is given where a barrier is too low for the theory, or from a molecule that the method binds by under 3kT. They haven't been checked against measurements, and aren't rates of growth or etching.", "tables": [{"of": "From the path's start over saddle 1. The molecule can desorb instead, so this doesn't rank gases by how readily they react.", "rates": [{"celsius": 25, "log10_per_second": {"r²SCAN+rVV10": -4.2, "HSE06-D3(BJ)": -6.9, "rev-vdW-DF2": -1.2, "RPBE": null, "ωB97M-V": -8.1}, "spread_in_decades": 6.9}, {"celsius": 250, "log10_per_second": {"r²SCAN+rVV10": 2.6, "HSE06-D3(BJ)": 1.1, "rev-vdW-DF2": 4.3, "RPBE": null, "ωB97M-V": 0.4}, "spread_in_decades": 3.9}, {"celsius": 600, "log10_per_second": {"r²SCAN+rVV10": 6.1, "HSE06-D3(BJ)": 5.2, "rev-vdW-DF2": 7.1, "RPBE": null, "ωB97M-V": 4.8}, "spread_in_decades": 2.3}]}, {"of": "Backwards from intermediate 2 over saddle 1. The molecule can desorb instead, so this doesn't rank gases by how readily they react.", "rates": [{"celsius": 25, "log10_per_second": {"r²SCAN+rVV10": -13.3, "HSE06-D3(BJ)": -14.3, "rev-vdW-DF2": -11.3, "RPBE": null, "ωB97M-V": -17.1}, "spread_in_decades": 5.8}, {"celsius": 250, "log10_per_second": {"r²SCAN+rVV10": -3.3, "HSE06-D3(BJ)": -3.8, "rev-vdW-DF2": -2.2, "RPBE": null, "ωB97M-V": -5.5}, "spread_in_decades": 3.3}, {"celsius": 600, "log10_per_second": {"r²SCAN+rVV10": 1.9, "HSE06-D3(BJ)": 1.6, "rev-vdW-DF2": 2.6, "RPBE": null, "ωB97M-V": 0.6}, "spread_in_decades": 2.0}]}]}, "notes": ["Where two minima follow each other on the path, the saddle between them wasn't located. They can differ in conformation or in bonding.", "A separate search over sites and conformers found no product of this equation alone that lies more than 0.05 eV below this path's."], "states": {"about": "All of these are r²SCAN+rVV10's, unless a key names another method. An atom's number is its place in the cell, and a bonded neighbour is any atom within about 1.3 times the sum of the covalent radii, which at a saddle can be a mere contact. Energies count from the surface before the step, with any arriving gas far away. An imaginary wavenumber is from DFT's curvature along a direction that the optimiser's model gave, so its size is a lower limit. Stiff vibrations are the harmonic ones above 1300 cm⁻¹, of the atoms around the reacting bonds alone. Bader's charges are left out where their basins were doubtful, and on a slab with covalent bonds between like atoms, where their signs can mislead. Löwdin's are on another scale, and are too positive by the electrons that their orbitals miss, as their mean shows. A slab's gap and edges are those of the whole thin slab at its k-points, surface states and underside included, so they aren't the material's own. Those points omit Γ, so they can overstate even the slab's gap, and serve only to compare states. Where a molecule has no bound empty level, its LUMO is a state of its box. The dipole is the whole cell's, and is positive where its positive end is on top.", "in_order": [{"state": "the surface before the step", "is": "a minimum", "lengths_Å": {"Ge52–H76": 1.54}, "stiff_vibrations_per_cm": [2055, 2158], "bonded_neighbours_Å": {"Ge52": "H76 1.54, Ge44 2.44, Ge45 2.45, Si49 2.45", "H76": "Ge52 1.54"}, "loewdin_charges_e": {"Ge52": 0.08, "H76": -0.02, "mean of all atoms": 0.03}, "gap_eV": {"r²SCAN+rVV10": 1.68, "HSE06-D3(BJ)": 2.07}, "band_edges_from_the_vacuum_eV": {"r²SCAN+rVV10": {"highest_filled": -5.06, "lowest_empty": -3.38}, "HSE06-D3(BJ)": {"highest_filled": -5.27, "lowest_empty": -3.2}}, "dipole_e_Å": 0.01}, {"state": "the first arriving gas", "is": "a molecule of HF", "lengths_Å": {"F81–H82": 0.92}, "stiff_vibrations_per_cm": [4095], "bonded_neighbours_Å": {"F81": "H82 0.92", "H82": "F81 0.92"}, "loewdin_charges_e": {"F81": -0.46, "H82": 0.53, "mean of all atoms": 0.04}, "homo_lumo_gap_eV": {"r²SCAN+rVV10": 9.73, "HSE06-D3(BJ)": 10.74}}, {"state": "the second arriving gas", "is": "a molecule of HF", "lengths_Å": {"F83–H84": 0.92}, "stiff_vibrations_per_cm": [4095], "bonded_neighbours_Å": {"F83": "H84 0.92", "H84": "F83 0.92"}, "loewdin_charges_e": {"F83": -0.46, "H84": 0.53, "mean of all atoms": 0.04}, "homo_lumo_gap_eV": {"r²SCAN+rVV10": 9.73, "HSE06-D3(BJ)": 10.74}}, {"state": "the path's start", "is": "a minimum", "energy_eV": -0.6, "lengths_Å": {"Ge52–F81": 3.72, "F83–H82": 1.7, "H76–H84": 1.47, "F81–H82": 0.94, "F83–H84": 0.95, "Ge52–H76": 1.57}, "stiff_vibrations_per_cm": [1903, 2161, 3433, 3712], "bonded_neighbours_Å": {"Ge52": "H76 1.57, Si49 2.44, Ge44 2.44, Ge45 2.45", "H76": "Ge52 1.57", "F81": "H82 0.94", "H82": "F81 0.94", "F83": "H84 0.95", "H84": "F83 0.95"}, "loewdin_charges_e": {"Ge52": 0.08, "H76": -0.08, "F81": -0.47, "H82": 0.49, "F83": -0.43, "H84": 0.47, "mean of all atoms": 0.03}, "gap_eV": {"r²SCAN+rVV10": 1.68, "HSE06-D3(BJ)": 2.07}, "dipole_e_Å": -0.05}, {"state": "saddle 1", "is": "a saddle", "energy_eV": 0.45, "lengths_Å": {"Ge52–F81": 3.27, "F83–H82": 1.05, "H76–H84": 0.86, "F81–H82": 1.24, "F83–H84": 1.41, "Ge52–H76": 1.8}, "angles_deg": {"H82–F81–Ge52": 75, "H76–Ge52–F81": 72, "F81–H82–F83": 171, "H84–F83–H82": 95, "F83–H84–H76": 174, "Ge52–H76–H84": 107}, "imaginary_wavenumber_per_cm": 462, "stiff_vibrations_per_cm": [1353, 1900, 2167, 2737], "bonded_neighbours_Å": {"Ge52": "H76 1.80, Ge44 2.43, Ge45 2.44, Si49 2.45", "H76": "H84 0.86, Ge52 1.80", "F81": "H82 1.24, Si55 1.99", "H82": "F83 1.05, F81 1.24", "F83": "H82 1.05", "H84": "H76 0.86"}, "loewdin_charges_e": {"Ge52": 0.22, "H76": -0.01, "F81": -0.52, "H82": 0.46, "F83": -0.45, "H84": 0.26, "mean of all atoms": 0.03}, "gap_eV": {"r²SCAN+rVV10": 1.56, "HSE06-D3(BJ)": 1.96}, "dipole_e_Å": -0.09, "other_bonds_since_the_reactants": "Si55–F81 formed"}, {"state": "intermediate 1", "is": "a minimum", "energy_eV": 0.24, "lengths_Å": {"Ge52–F81": 3.31, "F83–H82": 0.95, "H76–H84": 0.75, "F81–H82": 1.54, "F83–H84": 2.42, "Ge52–H76": 2.77}, "other_bonds_since_the_reactants": "Si55–F81 formed"}, {"state": "intermediate 2", "is": "a minimum", "energy_eV": -0.98, "lengths_Å": {"Ge52–F81": 3.43, "F83–H82": 1.6, "H76–H84": 0.74, "F81–H82": 0.95, "F83–H84": 6.18, "Ge52–H76": 5.73}, "stiff_vibrations_per_cm": [2174, 3523, 4391], "bonded_neighbours_Å": {"Ge52": "F83 1.81, Ge44 2.43, Ge45 2.44, Si49 2.46", "H76": "H84 0.74", "F81": "H82 0.95", "H82": "F81 0.95", "F83": "Ge52 1.81", "H84": "H76 0.74"}, "loewdin_charges_e": {"Ge52": 0.52, "H76": 0.04, "F81": -0.49, "H82": 0.48, "F83": -0.47, "H84": 0.03, "mean of all atoms": 0.03}, "gap_eV": {"r²SCAN+rVV10": 1.63, "HSE06-D3(BJ)": 2.03}, "dipole_e_Å": -0.19, "other_bonds_since_the_reactants": "Ge52–F83 formed"}, {"state": "saddle 2", "is": "a saddle", "energy_eV": -0.03, "lengths_Å": {"Ge52–F81": 2.14, "F83–H82": 1.11, "H76–H84": 0.74, "F81–H82": 1.17, "F83–H84": 5.78, "Ge52–H76": 5.89}, "angles_deg": {"H82–F81–Ge52": 76, "H76–Ge52–F81": 118, "F81–H82–F83": 148, "H84–F83–H82": 134, "F83–H84–H76": 90, "Ge52–H76–H84": 86}, "imaginary_wavenumber_per_cm": 344, "stiff_vibrations_per_cm": [1681, 2184, 4394], "bonded_neighbours_Å": {"Ge52": "F81 2.14, F83 2.18, Ge45 2.43, Ge44 2.44, Si49 2.49", "H76": "H84 0.74", "F81": "H82 1.17, Ge52 2.14", "H82": "F83 1.11, F81 1.17", "F83": "H82 1.11, Ge52 2.18", "H84": "H76 0.74"}, "loewdin_charges_e": {"Ge52": 0.53, "H76": 0.04, "F81": -0.5, "H82": 0.46, "F83": -0.48, "H84": 0.03, "mean of all atoms": 0.03}, "gap_eV": {"r²SCAN+rVV10": 1.62, "HSE06-D3(BJ)": 2.02}, "dipole_e_Å": -0.2}, {"state": "the path's end", "is": "a minimum", "energy_eV": -0.91, "lengths_Å": {"Ge52–F81": 1.81, "F83–H82": 0.94, "H76–H84": 0.74, "F81–H82": 1.61, "F83–H84": 5.58, "Ge52–H76": 5.73}, "stiff_vibrations_per_cm": [2193, 3568, 4393], "bonded_neighbours_Å": {"Ge52": "F81 1.81, Ge44 2.43, Ge45 2.44, Si49 2.46", "H76": "H84 0.74", "F81": "Ge52 1.81", "H82": "F83 0.94", "F83": "H82 0.94", "H84": "H76 0.74"}, "loewdin_charges_e": {"Ge52": 0.52, "H76": 0.04, "F81": -0.47, "H82": 0.48, "F83": -0.48, "H84": 0.03, "mean of all atoms": 0.03}, "gap_eV": {"r²SCAN+rVV10": 1.65, "HSE06-D3(BJ)": 2.04}, "dipole_e_Å": -0.29}, {"state": "the surface after the step", "is": "a minimum", "lengths_Å": {"Ge52–F81": 1.76}, "stiff_vibrations_per_cm": [2169], "bonded_neighbours_Å": {"Ge52": "F81 1.76, Ge44 2.44, Ge45 2.45, Si49 2.46", "F81": "Ge52 1.76"}, "loewdin_charges_e": {"Ge52": 0.58, "F81": -0.49, "mean of all atoms": 0.03}, "gap_eV": {"r²SCAN+rVV10": 1.64, "HSE06-D3(BJ)": 2.04}, "band_edges_from_the_vacuum_eV": {"r²SCAN+rVV10": {"highest_filled": -5.37, "lowest_empty": -3.73}, "HSE06-D3(BJ)": {"highest_filled": -5.6, "lowest_empty": -3.56}}, "dipole_e_Å": -0.21}, {"state": "the first leaving gas", "is": "a molecule of HF", "lengths_Å": {"F83–H82": 0.92}, "stiff_vibrations_per_cm": [4095], "bonded_neighbours_Å": {"H82": "F83 0.92", "F83": "H82 0.92"}, "loewdin_charges_e": {"H82": 0.53, "F83": -0.46, "mean of all atoms": 0.04}, "homo_lumo_gap_eV": {"r²SCAN+rVV10": 9.73, "HSE06-D3(BJ)": 10.74}}, {"state": "the second leaving gas", "is": "a molecule of H₂", "lengths_Å": {"H76–H84": 0.74}, "stiff_vibrations_per_cm": [4432], "bonded_neighbours_Å": {"H76": "H84 0.74", "H84": "H76 0.74"}, "loewdin_charges_e": {"H76": 0.04, "H84": 0.04, "mean of all atoms": 0.04}, "homo_lumo_gap_eV": {"r²SCAN+rVV10": 10.91, "HSE06-D3(BJ)": 11.49}}]}, "structures": {"about": "Positions in Å of the reacting groups and the atoms that hold them, with the vacuum along +z. The minima and saddles are r²SCAN+rVV10's. The slab is periodic in its plane, so two bonded atoms may be printed a cell apart.", "the path's start": "Ge44 6.82 1.42 13.95; Ge45 9.64 4.25 13.84; Si49 6.02 5.12 15.08; Ge52 7.73 3.37 15.10; Si55 11.61 -0.51 15.08; H76 8.06 3.15 16.61; F81 8.45 -0.01 16.49; H82 9.12 0.57 16.82; F83 10.03 1.94 17.21; H84 9.36 2.57 16.97", "saddle 1": "Ge44 6.80 1.36 13.91; Ge45 9.69 4.27 13.82; Si49 6.00 5.14 15.07; Ge52 7.70 3.38 14.90; Si55 11.39 -0.29 15.18; H76 7.90 3.20 16.69; F81 9.98 1.09 15.42; H82 10.09 1.88 16.38; F83 10.04 2.61 17.14; H84 8.73 3.02 16.82", "saddle 2": "Ge44 6.81 1.39 13.92; Ge45 9.68 4.26 13.82; Si49 6.05 5.09 15.12; Ge52 7.80 3.32 15.04; Si55 11.57 -0.47 15.09; H76 2.57 5.18 17.01; F81 8.92 1.99 16.28; H82 8.72 2.92 16.96; F83 8.25 3.92 17.09; H84 2.82 5.87 16.87", "the path's end": "Ge44 6.81 1.39 13.92; Ge45 9.67 4.26 13.85; Si49 6.02 5.11 15.11; Ge52 7.73 3.34 15.04; Si55 11.57 -0.47 15.07; H76 2.66 5.19 16.94; F81 8.19 3.00 16.75; H82 8.35 4.45 17.44; F83 8.38 5.39 17.56; H84 2.87 5.89 16.83"}, "run_times": ["search for the step's paths with the learned potential PET-MAD and D3(BJ) (84 atoms): 2,726 s on 16 vCPUs (Intel Xeon).", "starts for a second search with the learned potential PET-MAD and D3(BJ) (84 atoms): 304 s on 8 vCPUs (AMD EPYC).", "searches for saddles and their ends with a learned potential, and not DFT (84 atoms): 41 s on one shared H100.", "single points on a second search's paths with the learned potential PET-MAD and D3(BJ) (84 atoms): 45 s on 4 vCPUs (AMD EPYC).", "r²SCAN+rVV10 relaxation, with the learned potential PET-MAD choosing the steps, 9 runs (80 to 84 atoms): 44 to 162 s each on 16 vCPUs (AMD EPYC, Intel Xeon).", "r²SCAN+rVV10 single point, with a search for lower electronic states, 15 runs (80 to 84 atoms): 79 to 175 s each on 16 vCPUs (AMD EPYC, Intel Xeon).", "r²SCAN+rVV10 relaxation of a molecule in the DFT code, with the learned potential PET-MAD choosing the steps, 3 runs (2 atoms): 11 to 26 s each on 8 vCPUs (AMD EPYC).", "r²SCAN+rVV10 single point of a molecule in the DFT code, with a search for lower electronic states, 3 runs (2 atoms): 17 to 32 s each on 8 vCPUs (AMD EPYC).", "r²SCAN+rVV10 search for saddles and their ends in the DFT code, with the learned potential PET-MAD choosing the steps (84 atoms): 1,753 s on 16 vCPUs (AMD EPYC).", "search for the lowest product with the learned potential PET-MAD and D3(BJ), 2 runs (82 to 84 atoms): 52 to 114 s each on 16 vCPUs (AMD EPYC, Intel Xeon).", "first guesses at the step's saddles with the learned potential PET-MAD and D3(BJ) (82 atoms): 152 s on 16 vCPUs (Intel Xeon).", "relaxations with a learned potential, and not DFT (80 atoms): 21 s on one shared H100.", "checks of the proposed structures with the learned potential PET-MAD and D3(BJ) (82 atoms): 19 s on 8 vCPUs (AMD EPYC).", "rev-vdW-DF2 single point of a molecule in the DFT code, with a search for lower electronic states, 3 runs (2 atoms): 9 to 14 s each on 8 vCPUs (AMD EPYC).", "RPBE single point of a molecule in the DFT code, with a search for lower electronic states, 3 runs (2 atoms): 6 to 11 s each on 8 vCPUs (AMD EPYC).", "HSE06-D3(BJ) single point of a molecule in the DFT code, with a search for lower electronic states, 3 runs (2 atoms): 12 s each on 8 vCPUs (AMD EPYC).", "ωB97M-V single point of a molecule in the DFT code, with a search for lower electronic states, 3 runs (2 atoms): 30 to 35 s each on 8 vCPUs (AMD EPYC).", "rev-vdW-DF2 single point, with a search for lower electronic states (80 atoms): 51 s on 16 vCPUs (AMD EPYC).", "RPBE single point, with a search for lower electronic states (80 atoms): 43 s on 16 vCPUs (AMD EPYC).", "HSE06-D3(BJ) single point, with a search for lower electronic states (80 atoms): 24 s on one H200.", "ωB97M-V single point, with a search for lower electronic states (80 atoms): 52 s on one H200.", "rev-vdW-DF2 single points on 6 structures in the DFT code, with a search for lower electronic states (84 atoms): 552 s on 16 vCPUs (AMD EPYC).", "RPBE single points on 6 structures in the DFT code, with a search for lower electronic states (84 atoms): 503 s on 16 vCPUs (AMD EPYC).", "HSE06-D3(BJ) single points on 6 structures in the DFT code, with a search for lower electronic states (84 atoms): 120 s on one H200.", "ωB97M-V single points on 6 structures in the DFT code, with a search for lower electronic states (84 atoms): 340 s on one H200.", "r²SCAN+rVV10 force constants by finite differences in the DFT code, 7 runs (80 to 84 atoms): 815 to 2,151 s each on 16 vCPUs (AMD EPYC 9755, Intel Xeon 6975P-C, Intel Xeon Platinum 8488C).", "r²SCAN+rVV10 force constants by finite differences in the DFT code, 3 runs (2 atoms): 25 to 71 s each on 8 vCPUs (AMD EPYC)."]}